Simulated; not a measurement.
{"formula": "Fr2Pt3Te4", "space_group": "Fmmm", "property": "spin–orbit splittings at the band edges", "method": {"name": "r²SCAN with spin–orbit coupling", "program": "dft", "known_error": "In our tests on 11 semiconductors with no atom heavier than tellurium, r²SCAN's split-off energies were typically 5% under the measured ones (in Carrier and Wei, arXiv:cond-mat/0403409), while its gaps are usually too narrow, and its spin splittings have had only one test against measurement (Sakano et al., arXiv:1205.3005)."}, "notes": ["The bands, and so the gap, were made self-consistent with spin–orbit coupling, with no atom moved.", "The crystal has an inversion, which with time reversal keeps every level twofold, so no band's spins are split.", "Coordinates of k are in the reciprocal axes of the conventional cell.", "The remaining notes are on the crystal's structure and ground state.", "Nearly all the compounds of Fr from which the hull is built are copies of like elements' compounds, so a missing competing phase is likelier than usual.", "The gap in r²SCAN+rVV10 is typically 20 to 30% too narrow, by our tests."], "structure": {"cell": {"a": 6.99, "b": 12.182, "c": 14.314}, "sites": [["Fr", "8i", 0, 0, 0.3601], ["Pt", "4a", 0, 0, 0], ["Pt", "8e", 0.25, 0.25, 0], ["Te", "16m", 0, 0.1664, 0.1175]], "relaxed_in": "r²SCAN+rVV10", "starting_structure": "a guess, made by putting other elements into another crystal's structure, with its cell estimated from like compounds, by learned potentials and a fit to DFT's volumes"}, "values": {"r²SCAN_gap_without_the_coupling_eV": 1.23, "r²SCAN_gap_with_the_coupling_eV": 1.18, "valence_top_at": "near k = (0.67, 0, 0)", "conduction_bottom_at": "near k = (0.42, 0, 1)", "valence_spin_splitting_meV": 0, "valence_spin_splitting_coefficient_α_eV_Å": 0, "conduction_spin_splitting_meV": 0, "conduction_spin_splitting_coefficient_α_eV_Å": 0}, "ground_state": {"method": "r²SCAN+rVV10", "program": "dft", "energy_above_hull_meV_per_atom": 3, "magnetic_order": "none"}, "notes_on_the_results": {"notes": ["Without the coupling, neither edge is a threefold level that lies clear of the other bands, so no split-off energy is given."]}, "run_times": {"this_property": ["r²SCAN single point, 2 runs (9 atoms): 10 s (32 k-points) and 52 s (160 k-points) on 4 vCPUs (Intel Xeon).", "r²SCAN single point with band energies, 5 runs (9 atoms, 32 k-points): from 17 s (bands at 29 k-points) to 51 s (bands at 53 k-points) on 4 vCPUs (Intel Xeon), summing to 2.5 min.", "r²SCAN+SOC single point with band energies (9 atoms, 32 k-points, with a search for the band edges over many further k-points): 5.1 min on 16 vCPUs (Intel Xeon).", "Together these used 96 vCPU-minutes."]}}